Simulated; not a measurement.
{"formula": "MgZn3Te4", "space_group": "I-42m", "property": "electric field gradients and quadrupole couplings", "method": {"name": "r²SCAN+rVV10", "program": "dft", "known_error": "In our tests on 74 crystals, 83 quadrupole couplings of various elements lay typically 10% from the measured ones, and within 25% four times in five, though small ones can be far off."}, "notes": ["The gradients are for atoms at rest. Vzz is the tensor's principal value of largest size. A coupling is the size of eQVzz/h, for the isotope's tabulated quadrupole moment Q (Stone, IAEA, INDC(NDS)-0833, 2021). A site's number counts its element's sites in the structure's order.", "Spin–orbit coupling is left out, which can move the gradients at and beside Te. In our tests it moved some heavy elements' by next to nothing, and Bi's in Bi₂Se₃ by over half.", "The remaining notes are on the crystal's structure and ground state.", "The gap in r²SCAN+rVV10 is typically 20 to 30% too narrow, by our tests.", "With spin–orbit coupling a gap in r²SCAN+rVV10 is usually too narrow, so it needn't be nearer the real one than the gap without."], "structure": {"cell": {"a": 6.179, "c": 12.32}, "sites": [["Mg", "2a", 0, 0, 0], ["Zn", "2b", 0, 0, 0.5], ["Zn", "4d", 0, 0.5, 0.25], ["Te", "8i", 0.2409, 0.2409, 0.3713]], "relaxed_in": "r²SCAN+rVV10", "starting_structure": "a calculated one from the Alexandria database"}, "values": {"sites": {"Mg": {"Vzz_1e21_V_per_m2": 0.013, "asymmetry": 0.0, "isotope": "25Mg", "quadrupole_coupling_size_MHz": 0.064, "highest_NQR_line_MHz": 0.019}, "Zn1": {"Vzz_1e21_V_per_m2": -0.72, "asymmetry": 0.0, "Vzz_axis": "along c", "isotope": "67Zn", "quadrupole_coupling_size_MHz": 2.13, "highest_NQR_line_MHz": 0.638}, "Zn2": {"Vzz_1e21_V_per_m2": 0.45, "asymmetry": 0.0, "Vzz_axis": "along c", "isotope": "67Zn", "quadrupole_coupling_size_MHz": 1.34, "highest_NQR_line_MHz": 0.401}, "Te": {"Vzz_1e21_V_per_m2": -12.4, "asymmetry": 0.14}}}, "ground_state": {"method": "r²SCAN+rVV10", "program": "dft", "energy_above_hull_meV_per_atom": 14, "magnetic_order": "none"}, "run_times": {"this_property": ["r²SCAN+rVV10 single point with electric field gradients (8 atoms, 200 k-points): 20 s on 4 vCPUs (AMD EPYC)."]}}